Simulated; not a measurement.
{"formula": "NpSe2Cl2", "space_group": "C2/m", "property": "band gap", "method": {"name": "HSE06, without phonons or spin–orbit coupling", "program": "dft", "known_error": "We have no test on such magnets, and in our tests on four magnetic dioxides of actinides HSE06 missed the measured gap by 0.3 eV on average."}, "notes": ["Whether the gap is direct is judged in the zone of the magnetic cell, which is twice as large as the crystal's primitive cell and folds its bands.", "HSE06 with spin–orbit coupling isn't set up here for magnets.", "Spin–orbit coupling, which is left out, splits a partly filled f shell, and may change this gap markedly.", "The remaining notes are on the crystal's structure and ground state.", "A partly filled 5f shell has several states in r²SCAN, and a calculation can end in one that is up to 0.1 eV per atom above the lowest, with another gap and another ranking of the magnetic orders.", "The ground state's moments on neptunium are the spins alone, without the orbital moments that spin–orbit coupling brings. The real moments on neptunium, and their order, may be quite different, or they may vanish.", "r²SCAN puts the filled 5f levels of neptunium too high and the empty ones too low, so the real gap may be much wider than r²SCAN's, as it was by 1.5 to 2 eV in our tests of three dioxides.", "r²SCAN+rVV10 can choose the wrong magnetic order, or give one to a crystal that really has none."], "caution": "The crystal's structure or ground state is in some doubt; see the notes after the results.", "values": {"band_gap_eV": 1.29, "gap_type": "indirect", "least_direct_gap_eV": 1.33, "band_gap_with_spin_orbit_eV": null}, "structure": {"cell": {"a": 6.742, "b": 13.335, "c": 6.787, "beta": 113.7}, "sites": [["Np", "4g", 0, 0.15, 0], ["Se", "4i", 0.1399, 0, 0.3452], ["Se", "4i", 0.3487, 0, 0.1451], ["Cl", "8j", 0.275, 0.2923, 0.2451]], "relaxed_in": "r²SCAN+rVV10", "starting_structure": "a calculated one from the Open Quantum Materials Database"}, "ground_state": {"method": "r²SCAN+rVV10", "program": "dft", "energy_above_hull_meV_per_atom": 73, "band_gap_eV": 0.65, "band_gap_with_spin_orbit_eV": 0.67, "magnetic_order": "antiferromagnetic"}, "notes_on_the_results": {"notes": ["The remaining notes are on the crystal's structure and ground state.", "In its magnetic order, a distortion shifts atoms by up to 0.04 Å, which is averaged out in the structure that is given."]}, "run_times": {"this_property": ["HSE06 single point with band energies, 2 runs (20 atoms, 18 k-points, bands at 8 k-points, spin-polarised): 35 to 36 min each on 32 vCPUs (Intel Xeon).", "PBEsol+U single point, 2 runs (20 atoms, 6 k-points, spin-polarised): 41 s to 9.8 min each on 4 vCPUs (Intel Xeon).", "PBEsol+U search for the lowest filling of the orbitals (20 atoms, 6 k-points, spin-polarised, light settings): 10 min on 4 vCPUs (Intel Xeon).", "Together these used 40 vCPU-hours."]}}